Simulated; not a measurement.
{"formula": "SiBPN4", "space_group": "R3", "property": "refractive index and optical absorption", "method": {"name": "r²SCAN by independent particles, moved to HSE06's gap, without excitons, local fields, phonons or spin–orbit coupling", "program": "dft", "known_error": "In our tests on 54 crystals with direct gaps over 1.2 eV, it missed the refractive index measured below the gap by 3% on average, while Abbe numbers were about a quarter too high, and absorption near the edge was often only half the measured."}, "notes": ["Coordinates of k are in the reciprocal axes of the conventional cell.", "The remaining notes are on the crystal's structure and ground state.", "The gap in r²SCAN is typically 20 to 30% too narrow, by our tests."], "structure": {"cell": {"a": 4.579, "c": 13.552}, "sites": [["Si", "3a", 0, 0, 0], ["B", "3a", 0, 0, 0.3869], ["P", "3a", 0, 0, 0.7675], ["N", "3a", 0, 0, 0.88], ["N", "9b", 0.0115, 0.3212, 0.3848]], "relaxed_in": "r²SCAN", "starting_structure": "a calculated one from the Alexandria database"}, "values": {"refractive_index_at_long_wavelengths": 1.85, "electronic_permittivity": 3.42, "refractive_index_at_589_nm": 1.88, "refractive_index_at_589_nm_by_polarisation": {"across c": 1.87, "along c": 1.88}, "birefringence_at_long_wavelengths": 0.005, "birefringence_at_589_nm": 0.009, "abbe_number": 45, "onset_of_direct_absorption_at_1_per_μm_eV": 6.08, "onset_above_band_gap_eV": 0.43, "onset_of_direct_absorption_at_10_per_μm_eV": 6.09, "direct_absorption_at_589_nm_per_μm": 0, "efficiency_of_an_ideal_solar_cell_0.5_μm_thick_by_direct_absorption_percent": 0.0}, "ground_state": {"method": "r²SCAN", "program": "dft", "energy_above_hull_meV_per_atom": 26, "magnetic_order": "none"}, "notes_on_the_results": {"notes": ["Every transition is moved up by 0.87 eV, which makes the least direct gap 6.08 eV, as in HSE06. The band gap in HSE06 is 5.64 eV, and without phonons nothing is absorbed between the two.", "The transition across r²SCAN's least direct gap, at a point near k = (0.16, 0, 0.89), is allowed: its Kane energy 2|p|²/m is 1.39 eV, as a mean over polarisations (1.5 across c and 1.2 along c).", "Up to 13 eV, the mean ε₂, smoothed, has peaks of 2.7 at 6.5 eV, 3.2 at 8.2 eV, 3.7 at 10.7 eV and 5.3 at 12.0 eV.", "The onsets share the error of HSE06's gap. In our tests on crystals other than halides to which it gave 4 to 6 eV, HSE06 missed 14 measured band gaps by 0.4 eV on average, nearly always too narrow, and 28 edges of absorption by as much, either way."]}, "run_times": {"this_property": ["HSE06 single point with band energies (7 atoms, 4×4×4 k-mesh, bands at 3 k-points): 10 s on 16 vCPUs (AMD EPYC).", "r²SCAN single point with independent-particle optics, 2 runs (7 atoms, 200 k-points): 9 s (1 k-point for the optics, 13 empty bands) and 72 s (20 empty bands) on 4 vCPUs (AMD EPYC).", "Together these used 8.1 vCPU-minutes."]}}